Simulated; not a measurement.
{"material": "amorphous Zr₀.₆Si₀.₄O₂ on InGaAs₂", "family": "amorphous insulators on silicon, germanium and other cubic channels", "design": {"channel": "InGaAs2", "host": "Zr", "guest": "Si", "share": 0.4, "nitrogen": 0}, "what": "one periodic stack of amorphous Zr₀.₆Si₀.₄O₂ and InGaAs₂(001), with two interfaces", "formula": "Ga24In24Zr30As40O112Si20", "method": "A stack is periodic, with two abrupt interfaces on InGaAs₂(001), and has no native oxide, interlayer, hydrogen or fixed charge. Both of the channel's faces end in Ga and In. The insulator has just enough extra anions to take the electrons of the faces' cut bonds. The channel is an unstrained, ordered cell of eight atoms, and not a random alloy. The insulator was melted and quenched between the faces by the learned potential PET-MAD, with every mass set to 25 u, under restraints that keep the channel whole, its back bonds free of anions, the anions apart and the film unpolarised. Then r²SCAN relaxed it for up to about eight steps at one k-point, with the channel's inner planes held, and lined up the two sides by the potentials at their atoms. The insulator's edges are medians over 6 cells of the glass alone, which PET-MAD quenched and r²SCAN relaxed. They are from PBE0 with 1/ε∞ of exact exchange, in one snapshot of PET-MAD's zero-point and 300 K vibrations. The channel's edges are HSE06's at r²SCAN's lattice, with the valence edge raised as spin–orbit coupling raises r²SCAN's. The code is our DFT code, but for the channel's lattice and spin–orbit shift and the glass's ε∞, which are VASP's.", "check_against_measurements": {"summary": "This method failed its check, against internal photoemission from one group on 12 channels and photoemission from seven groups on silicon. Between channels, a change in the insulator's conduction edge over the channel's valence edge was 0.68 eV off (root mean square), where 0.5 was allowed and predicting no change gives 0.70. A change of insulator was 0.69 eV off for electrons, against 0.64, and 0.87 for holes, against 0.92. Without silica, both were about twice as far off as predicting no change. Against internal photoemission, the conduction edges of insulators other than silica lay 0.5 eV too low on silicon, on average, and 0.5 eV too high on germanium. Barriers for holes were 0.7 eV too high on average, and Al₂O₃'s and HfO₂'s on silicon 0.9 to 2.3 eV too high. Nine of the alloy channels weren't compared, SiGe among them. The channel's gap, which the barrier for electrons subtracts, is unchecked, as are the density, the permittivity and the bonds.", "properties": {}}, "caveats": ["The potential feels no long-range field, and it sets where the ions near the interface end up, and so the interface's dipole. Melting eight pairs again in r²SCAN moved their mean barriers by up to 0.7 eV, and the standard errors leave that out.", "A stack has a gap if r²SCAN gives it over 0.3 eV at its one k-point. The others are averaged in, and the mean is unsound if they are the majority.", "By our own rule, a cell is partly crystallised if its cations' strongest Bragg peak is over half a perfect crystal's. Glassy ones have 0.15 to 0.4 of it, and some lie between.", "The hybrid's gaps of these glasses can miss those of real films by about 2 eV either way. Silica's is 9.9 eV against a measured 8.9 (Afanas'ev and Stesmans, 2000)."], "this_stack": {"electron_barrier_ev": 3.447, "hole_barrier_ev": 2.761, "r2scan_gap_at_one_k_point_ev": 1.481}, "mean_of_all_stacks": {"electron_barrier_ev": 3.076, "hole_barrier_ev": 3.131, "percent_with_a_gap": 100.0}, "partly_crystallised": false, "strongest_bragg_peak_of_the_cations": 0.185, "mean_atom_of_the_channel_faces": {"bonds_to_insulator_anions": 2.188, "bonds_to_insulator_cations": 0.0, "bonds_along_the_face": 0.0, "share_with_under_four_bonds": 0.0}, "largest_force_left_ev_angstrom": 0.108, "quench_ps": 14.1, "structure_from_learned_potential": {"lattice_angstrom": [[11.782, 0.0, 0.0], [0.0, 11.782, 0.0], [0.0, 0.0, 32.73]], "sites_fractional": [["Ga", 0.9988, 0.0022, 0.4474], ["In", 0.2302, 0.2298, 0.4516], ["Ga", 0.973, 0.4726, 0.4484], ["In", 0.2682, 0.792, 0.4586], ["Ga", 0.5043, 0.9972, 0.4473], ["In", 0.7376, 0.2499, 0.4514], ["Ga", 0.5148, 0.5367, 0.4509], ["In", 0.7359, 0.7361, 0.4446], ["As", 0.1161, 0.3746, 0.4067], ["As", 0.3842, 0.1277, 0.4068], ["As", 0.1213, 0.8801, 0.4064], ["As", 0.3867, 0.6491, 0.4079], ["As", 0.608, 0.3817, 0.4082], ["As", 0.88, 0.1312, 0.4063], ["As", 0.6161, 0.875, 0.4014], ["As", 0.8899, 0.6237, 0.4059], ["Ga", 0.0002, 0.2492, 0.3604], ["In", 0.2513, 0.0028, 0.3599], ["Ga", 0.0059, 0.7519, 0.3611], ["In", 0.258, 0.5096, 0.3634], ["Ga", 0.4997, 0.2556, 0.3612], ["In", 0.7535, 0.003, 0.3598], ["Ga", 0.5009, 0.7504, 0.3585], ["In", 0.7487, 0.4985, 0.3611], ["As", 0.1151, 0.125, 0.315], ["As", 0.385, 0.375, 0.315], ["As", 0.1151, 0.625, 0.315], ["As", 0.385, 0.875, 0.315], ["As", 0.6151, 0.125, 0.315], ["As", 0.885, 0.375, 0.315], ["As", 0.6151, 0.625, 0.315], ["As", 0.885, 0.875, 0.315], ["Ga", 0.0, 0.0, 0.27], ["In", 0.25, 0.25, 0.27], ["Ga", 0.0, 0.5, 0.27], ["In", 0.25, 0.75, 0.27], ["Ga", 0.5, 0.0, 0.27], ["In", 0.75, 0.25, 0.27], ["Ga", 0.5, 0.5, 0.27], ["In", 0.75, 0.75, 0.27], ["As", 0.1151, 0.375, 0.225], ["As", 0.385, 0.125, 0.225], ["As", 0.1151, 0.875, 0.225], ["As", 0.385, 0.625, 0.225], ["As", 0.6151, 0.375, 0.225], ["As", 0.885, 0.125, 0.225], ["As", 0.6151, 0.875, 0.225], ["As", 0.885, 0.625, 0.225], ["Ga", 0.0, 0.25, 0.18], ["In", 0.25, 0.0, 0.18], ["Ga", 0.0, 0.75, 0.18], ["In", 0.25, 0.5, 0.18], ["Ga", 0.5, 0.25, 0.18], ["In", 0.75, 0.0, 0.18], ["Ga", 0.5, 0.75, 0.18], ["In", 0.75, 0.5, 0.18], ["As", 0.1151, 0.125, 0.135], ["As", 0.385, 0.375, 0.135], ["As", 0.1151, 0.625, 0.135], ["As", 0.385, 0.875, 0.135], ["As", 0.6151, 0.125, 0.135], ["As", 0.885, 0.375, 0.135], ["As", 0.6151, 0.625, 0.135], ["As", 0.885, 0.875, 0.135], ["Ga", 0.9933, 0.0051, 0.0903], ["In", 0.2465, 0.2559, 0.0898], ["Ga", 0.9892, 0.5072, 0.091], ["In", 0.2409, 0.7583, 0.0905], ["Ga", 0.5017, 0.0024, 0.0929], ["In", 0.7435, 0.2614, 0.0873], ["Ga", 0.4942, 0.5038, 0.0895], ["In", 0.7445, 0.7597, 0.0894], ["As", 0.1071, 0.3871, 0.0479], ["As", 0.3938, 0.1308, 0.0502], ["As", 0.1075, 0.8847, 0.0449], ["As", 0.3766, 0.633, 0.0467], ["As", 0.604, 0.3904, 0.0383], ["As", 0.8814, 0.1316, 0.0434], ["As", 0.6163, 0.8971, 0.0448], ["As", 0.8728, 0.6299, 0.0439], ["Ga", 0.0279, 0.237, 0.005], ["In", 0.2704, 0.9922, 0.0085], ["Ga", 0.995, 0.7528, 0.0018], ["In", 0.218, 0.5323, 0.0048], ["Ga", 0.4892, 0.2502, 0.9978], ["In", 0.7134, 0.0553, 0.9967], ["Ga", 0.484, 0.7751, 0.007], ["In", 0.7048, 0.5583, 0.9972], ["Zr", 0.6461, 0.6739, 0.538], ["O", 0.1307, 0.8436, 0.5996], ["O", 0.9802, 0.461, 0.6622], ["O", 0.0445, 0.0182, 0.5489], ["O", 0.0962, 0.9176, 0.8285], ["O", 0.2272, 0.5376, 0.7987], ["Si", 0.0294, 0.4843, 0.6171], ["O", 0.8985, 0.8861, 0.8887], ["Zr", 0.6991, 0.9645, 0.7156], ["O", 0.4651, 0.1635, 0.5302], ["O", 0.486, 0.7097, 0.5373], ["Zr", 0.4501, 0.2669, 0.8232], ["Zr", 0.2663, 0.9896, 0.8133], ["O", 0.9241, 0.0787, 0.6224], ["O", 0.262, 0.953, 0.8776], ["O", 0.3163, 0.0498, 0.6896], ["O", 0.108, 0.6578, 0.9831], ["Zr", 0.5511, 0.7564, 0.8015], ["O", 0.7635, 0.5783, 0.6475], ["Zr", 0.8981, 0.3414, 0.533], ["Zr", 0.9026, 0.7306, 0.7433], ["Si", 0.3448, 0.2044, 0.5463], ["Si", 0.0491, 0.2095, 0.9135], ["Si", 0.1019, 0.7809, 0.8196], ["Zr", 0.4172, 0.8591, 0.5434], ["Si", 0.1817, 0.7725, 0.561], ["O", 0.3887, 0.877, 0.9805], ["Zr", 0.799, 0.5347, 0.7981], ["O", 0.363, 0.294, 0.9631], ["O", 0.4112, 0.9043, 0.4785], ["O", 0.2557, 0.6472, 0.6659], ["O", 0.3045, 0.3148, 0.5165], ["Zr", 0.0573, 0.1896, 0.7706], ["O", 0.8693, 0.3746, 0.4713], ["O", 0.481, 0.2848, 0.8855], ["Si", 0.8574, 0.3147, 0.8726], ["O", 0.0289, 0.7584, 0.7806], ["O", 0.7784, 0.0179, 0.5278], ["O", 0.8616, 0.4139, 0.9059], ["O", 0.2356, 0.1236, 0.5375], ["O", 0.8153, 0.3713, 0.8289], ["O", 0.9242, 0.9047, 0.4816], ["O", 0.6463, 0.1073, 0.5976], ["Zr", 0.7846, 0.1612, 0.6298], ["O", 0.7086, 0.5355, 0.563], ["Si", 0.4461, 0.0938, 0.6959], ["O", 0.6651, 0.8905, 0.8277], ["Si", 0.8263, 0.2688, 0.7073], ["O", 0.8047, 0.7136, 0.7958], ["Si", 0.3, 0.5419, 0.6949], ["O", 0.423, 0.8998, 0.6027], ["O", 0.2674, 0.5928, 0.8739], ["O", 0.7481, 0.7924, 0.5062], ["O", 0.0218, 0.4999, 0.502], ["O", 0.2855, 0.7015, 0.5809], ["O", 0.3529, 0.232, 0.5941], ["O", 0.6006, 0.1779, 0.9665], ["O", 0.6816, 0.729, 0.6885], ["O", 0.2366, 0.753, 0.8155], ["O", 0.8775, 0.8515, 0.5644], ["O", 0.1474, 0.4186, 0.6072], ["O", 0.4571, 0.2218, 0.6763], ["Zr", 0.576, 0.6666, 0.9133], ["Zr", 0.1301, 0.6494, 0.9174], ["Zr", 0.52, 0.4759, 0.7548], ["O", 0.2518, 0.9419, 0.756], ["O", 0.1657, 0.124, 0.8092], ["O", 0.4799, 0.5207, 0.9111], ["Si", 0.2061, 0.9956, 0.7133], ["O", 0.7933, 0.1354, 0.6948], ["Zr", 0.7736, 0.7689, 0.6369], ["O", 0.5793, 0.3452, 0.7944], ["O", 0.452, 0.7744, 0.9096], ["O", 0.1573, 0.8139, 0.9304], ["Zr", 0.6024, 0.1667, 0.8996], ["O", 0.2312, 0.5056, 0.9419], ["O", 0.4394, 0.8837, 0.8134], ["O", 0.8139, 0.2829, 0.5858], ["O", 0.1856, 0.253, 0.9178], ["O", 0.0293, 0.239, 0.5326], ["Zr", 0.0246, 0.4714, 0.7214], ["O", 0.6573, 0.7804, 0.5929], ["O", 0.7299, 0.9305, 0.6494], ["Zr", 0.443, 0.3303, 0.6305], ["O", 0.105, 0.1034, 0.4753], ["Si", 0.2947, 0.6311, 0.826], ["O", 0.6057, 0.5005, 0.7015], ["O", 0.6135, 0.0936, 0.4679], ["O", 0.3113, 0.0731, 0.9503], ["O", 0.7473, 0.3152, 0.7442], ["O", 0.7443, 0.2498, 0.5149], ["O", 0.5434, 0.0131, 0.6734], ["O", 0.4326, 0.4842, 0.4939], ["Zr", 0.9843, 0.9397, 0.5981], ["O", 0.228, 0.5211, 0.5329], ["O", 0.9003, 0.1721, 0.7935], ["O", 0.3873, 0.4539, 0.5754], ["O", 0.1756, 0.1782, 0.9953], ["O", 0.7623, 0.0014, 0.9407], ["O", 0.9569, 0.3015, 0.7219], ["O", 0.0878, 0.6914, 0.5392], ["O", 0.9813, 0.2554, 0.9531], ["Zr", 0.3895, 0.9285, 0.9172], ["Zr", 0.0852, 0.9192, 0.8912], ["Zr", 0.74, 0.22, 0.7952], ["O", 0.5797, 0.6789, 0.9783], ["O", 0.6979, 0.0711, 0.7659], ["Zr", 0.5449, 0.0143, 0.7945], ["O", 0.3545, 0.4655, 0.6563], ["O", 0.1353, 0.3461, 0.7788], ["O", 0.9015, 0.8382, 0.9691], ["Si", 0.1252, 0.5896, 0.5083], ["O", 0.9418, 0.8073, 0.6423], ["O", 0.7255, 0.7907, 0.9153], ["Zr", 0.6348, 0.1125, 0.5296], ["O", 0.5934, 0.8729, 0.7531], ["O", 0.6322, 0.6165, 0.476], ["Zr", 0.1035, 0.7478, 0.6606], ["O", 0.1499, 0.8936, 0.6859], ["O", 0.1731, 0.6395, 0.4667], ["O", 0.952, 0.5267, 0.7757], ["O", 0.1899, 0.4776, 0.7127], ["O", 0.084, 0.614, 0.6167], ["Si", 0.8223, 0.8807, 0.9317], ["O", 0.9857, 0.26, 0.8732], ["O", 0.4811, 0.0917, 0.7437], ["O", 0.8267, 0.5984, 0.8601], ["O", 0.3696, 0.3674, 0.7745], ["O", 0.2424, 0.8462, 0.5247], ["O", 0.8034, 0.5792, 0.7281], ["O", 0.7365, 0.5696, 0.9344], ["O", 0.0228, 0.658, 0.7047], ["O", 0.5618, 0.9547, 0.5463], ["Zr", 0.3448, 0.435, 0.9028], ["O", 0.1129, 0.0933, 0.7245], ["Si", 0.8501, 0.5494, 0.9061], ["O", 0.5977, 0.3674, 0.6158], ["Zr", 0.2603, 0.5479, 0.6068], ["Si", 0.7044, 0.5921, 0.6935], ["O", 0.9668, 0.6017, 0.9233], ["O", 0.4261, 0.6351, 0.8139], ["O", 0.7614, 0.2213, 0.8836], ["Si", 0.8349, 0.8976, 0.5193], ["O", 0.6025, 0.1512, 0.8331], ["O", 0.0637, 0.7306, 0.8638], ["Zr", 0.7505, 0.4345, 0.6108], ["Zr", 0.7751, 0.7875, 0.852], ["Si", 0.3457, 0.4469, 0.5277], ["O", 0.9294, 0.462, 0.5831], ["O", 0.6247, 0.5826, 0.7809], ["O", 0.8389, 0.8758, 0.7256], ["Si", 0.2494, 0.4026, 0.7969], ["O", 0.3964, 0.1076, 0.8174], ["O", 0.0571, 0.0728, 0.913], ["O", 0.7933, 0.3219, 0.6626], ["O", 0.6249, 0.6919, 0.8543], ["O", 0.5195, 0.0228, 0.902], ["Zr", 0.5793, 0.9489, 0.6114], ["Si", 0.2594, 0.2, 0.9559], ["O", 0.2992, 0.3671, 0.8443], ["O", 0.3935, 0.5672, 0.7286], ["Si", 0.1009, 0.1217, 0.5258]]}, "structure_after_r2scan": {"lattice_angstrom": [[11.782, 0.0, 0.0], [0.0, 11.782, 0.0], [0.0, 0.0, 32.73]], "sites_fractional": [["Ga", 0.9997, 0.9871, 0.4447], ["In", 0.228, 0.2176, 0.4502], ["Ga", 0.9686, 0.4598, 0.4473], ["In", 0.27, 0.7734, 0.4583], ["Ga", 0.5015, 0.9972, 0.4423], ["In", 0.7335, 0.2385, 0.4503], ["Ga", 0.5166, 0.5231, 0.4512], ["In", 0.7329, 0.7234, 0.4432], ["As", 0.1149, 0.3657, 0.4059], ["As", 0.382, 0.127, 0.4033], ["As", 0.1243, 0.8664, 0.4054], ["As", 0.3915, 0.6396, 0.4077], ["As", 0.6077, 0.3739, 0.4069], ["As", 0.882, 0.1237, 0.4063], ["As", 0.6182, 0.869, 0.4008], ["As", 0.8905, 0.6165, 0.4053], ["Ga", 0.9977, 0.2447, 0.3601], ["In", 0.2474, 0.9974, 0.3596], ["Ga", 0.003, 0.7481, 0.3606], ["In", 0.2556, 0.5063, 0.3643], ["Ga", 0.499, 0.2541, 0.3596], ["In", 0.7527, 0.0006, 0.3597], ["Ga", 0.4999, 0.7484, 0.3584], ["In", 0.7469, 0.4957, 0.361], ["As", 0.1151, 0.125, 0.315], ["As", 0.385, 0.375, 0.315], ["As", 0.1151, 0.625, 0.315], ["As", 0.385, 0.875, 0.315], ["As", 0.6151, 0.125, 0.315], ["As", 0.885, 0.375, 0.315], ["As", 0.6151, 0.625, 0.315], ["As", 0.885, 0.875, 0.315], ["Ga", 0.0, 0.0, 0.27], ["In", 0.25, 0.25, 0.27], ["Ga", 0.0, 0.5, 0.27], ["In", 0.25, 0.75, 0.27], ["Ga", 0.5, 0.0, 0.27], ["In", 0.75, 0.25, 0.27], ["Ga", 0.5, 0.5, 0.27], ["In", 0.75, 0.75, 0.27], ["As", 0.1151, 0.375, 0.225], ["As", 0.385, 0.125, 0.225], ["As", 0.1151, 0.875, 0.225], ["As", 0.385, 0.625, 0.225], ["As", 0.6151, 0.375, 0.225], ["As", 0.885, 0.125, 0.225], ["As", 0.6151, 0.875, 0.225], ["As", 0.885, 0.625, 0.225], ["Ga", 0.0, 0.25, 0.18], ["In", 0.25, 0.0, 0.18], ["Ga", 0.0, 0.75, 0.18], ["In", 0.25, 0.5, 0.18], ["Ga", 0.5, 0.25, 0.18], ["In", 0.75, 0.0, 0.18], ["Ga", 0.5, 0.75, 0.18], ["In", 0.75, 0.5, 0.18], ["As", 0.1151, 0.125, 0.135], ["As", 0.385, 0.375, 0.135], ["As", 0.1151, 0.625, 0.135], ["As", 0.385, 0.875, 0.135], ["As", 0.6151, 0.125, 0.135], ["As", 0.885, 0.375, 0.135], ["As", 0.6151, 0.625, 0.135], ["As", 0.885, 0.875, 0.135], ["Ga", 0.9958, 0.0014, 0.0897], ["In", 0.2501, 0.2519, 0.0896], ["Ga", 0.9923, 0.5035, 0.0906], ["In", 0.2437, 0.7545, 0.0904], ["Ga", 0.5052, 0.9993, 0.0922], ["In", 0.7465, 0.257, 0.0871], ["Ga", 0.4967, 0.4997, 0.0893], ["In", 0.7484, 0.7556, 0.0892], ["As", 0.1085, 0.3793, 0.0473], ["As", 0.397, 0.1264, 0.0491], ["As", 0.1096, 0.8785, 0.0437], ["As", 0.3777, 0.6265, 0.0464], ["As", 0.6053, 0.3821, 0.038], ["As", 0.8839, 0.1263, 0.0426], ["As", 0.6187, 0.8906, 0.044], ["As", 0.878, 0.626, 0.0438], ["Ga", 0.0329, 0.2281, 0.0038], ["In", 0.2759, 0.9832, 0.0081], ["Ga", 0.0014, 0.7446, 0.9998], ["In", 0.2208, 0.5232, 0.0042], ["Ga", 0.4952, 0.2395, 0.9953], ["In", 0.72, 0.0441, 0.9955], ["Ga", 0.4875, 0.7654, 0.0068], ["In", 0.7102, 0.5494, 0.9986], ["Zr", 0.6389, 0.6669, 0.5379], ["O", 0.1365, 0.8198, 0.597], ["O", 0.9647, 0.4376, 0.6566], ["O", 0.0396, 0.9934, 0.5434], ["O", 0.1, 0.8858, 0.8272], ["O", 0.2257, 0.5089, 0.7995], ["Si", 0.0205, 0.4626, 0.6127], ["O", 0.9002, 0.8674, 0.8877], ["Zr", 0.7025, 0.939, 0.715], ["O", 0.4474, 0.085, 0.5279], ["O", 0.4848, 0.7205, 0.532], ["Zr", 0.4547, 0.2443, 0.8233], ["Zr", 0.2717, 0.9616, 0.8123], ["O", 0.9267, 0.0569, 0.6184], ["O", 0.2638, 0.9321, 0.8772], ["O", 0.3194, 0.0158, 0.6877], ["O", 0.1063, 0.6415, 0.9807], ["Zr", 0.5581, 0.7354, 0.8016], ["O", 0.7524, 0.5557, 0.6497], ["Zr", 0.8919, 0.3238, 0.5315], ["Zr", 0.9106, 0.706, 0.7433], ["Si", 0.3473, 0.1663, 0.5442], ["Si", 0.0534, 0.1943, 0.9123], ["Si", 0.1084, 0.7495, 0.8178], ["Zr", 0.4277, 0.8803, 0.5354], ["Si", 0.1949, 0.7467, 0.5601], ["O", 0.3911, 0.8654, 0.9796], ["Zr", 0.802, 0.5141, 0.7976], ["O", 0.3669, 0.2815, 0.9604], ["O", 0.4059, 0.9022, 0.4711], ["O", 0.247, 0.6128, 0.6647], ["O", 0.3287, 0.2818, 0.514], ["Zr", 0.0619, 0.1607, 0.7696], ["O", 0.8631, 0.3632, 0.47], ["O", 0.4917, 0.2607, 0.8852], ["Si", 0.8614, 0.2936, 0.8694], ["O", 0.0478, 0.7308, 0.7756], ["O", 0.7884, 0.0085, 0.5176], ["O", 0.8397, 0.3843, 0.9051], ["O", 0.2248, 0.1074, 0.5384], ["O", 0.8263, 0.3516, 0.8255], ["O", 0.925, 0.8807, 0.4757], ["O", 0.6524, 0.0847, 0.5953], ["Zr", 0.7889, 0.1404, 0.6284], ["O", 0.6941, 0.524, 0.5649], ["Si", 0.4481, 0.0625, 0.6941], ["O", 0.6721, 0.8667, 0.8265], ["Si", 0.8225, 0.241, 0.707], ["O", 0.8203, 0.693, 0.7972], ["Si", 0.2889, 0.5072, 0.6939], ["O", 0.4265, 0.902, 0.596], ["O", 0.2777, 0.5689, 0.8732], ["O", 0.7481, 0.7777, 0.5041], ["O", 0.0243, 0.4828, 0.4995], ["O", 0.2871, 0.6664, 0.582], ["O", 0.3716, 0.2003, 0.5904], ["O", 0.6058, 0.1652, 0.9641], ["O", 0.6752, 0.7095, 0.6897], ["O", 0.2451, 0.7256, 0.8153], ["O", 0.8771, 0.8403, 0.5599], ["O", 0.1352, 0.3914, 0.6028], ["O", 0.4573, 0.1897, 0.6741], ["Zr", 0.5782, 0.6492, 0.9146], ["Zr", 0.1284, 0.6242, 0.9153], ["Zr", 0.5092, 0.4679, 0.7611], ["O", 0.2554, 0.9131, 0.755], ["O", 0.1646, 0.0902, 0.8084], ["O", 0.4853, 0.5018, 0.9127], ["Si", 0.2089, 0.9654, 0.7124], ["O", 0.7961, 0.1072, 0.6933], ["Zr", 0.7738, 0.7441, 0.6392], ["O", 0.5779, 0.3365, 0.7967], ["O", 0.454, 0.7572, 0.9102], ["O", 0.1454, 0.7918, 0.9275], ["Zr", 0.6118, 0.1437, 0.8982], ["O", 0.2344, 0.4889, 0.9417], ["O", 0.443, 0.8594, 0.8136], ["O", 0.8128, 0.2657, 0.5856], ["O", 0.1892, 0.2371, 0.9164], ["O", 0.0209, 0.2184, 0.5299], ["Zr", 0.0107, 0.4487, 0.7163], ["O", 0.6585, 0.7577, 0.5949], ["O", 0.7344, 0.9072, 0.6491], ["Zr", 0.4435, 0.303, 0.6302], ["O", 0.1063, 0.089, 0.4728], ["Si", 0.2996, 0.6016, 0.8248], ["O", 0.5967, 0.4849, 0.707], ["O", 0.6077, 0.0924, 0.4664], ["O", 0.3162, 0.0599, 0.9487], ["O", 0.7463, 0.2817, 0.7451], ["O", 0.7385, 0.2365, 0.5145], ["O", 0.5464, 0.9828, 0.6721], ["O", 0.44, 0.4656, 0.4948], ["Zr", 0.9881, 0.9166, 0.5949], ["O", 0.2309, 0.486, 0.5289], ["O", 0.9062, 0.1405, 0.793], ["O", 0.3859, 0.4244, 0.5754], ["O", 0.1798, 0.1668, 0.9939], ["O", 0.7645, 0.9906, 0.9384], ["O", 0.9538, 0.2772, 0.72], ["O", 0.1013, 0.6681, 0.5367], ["O", 0.9847, 0.2393, 0.9518], ["Zr", 0.3932, 0.9123, 0.9165], ["Zr", 0.085, 0.9026, 0.8889], ["Zr", 0.7481, 0.1908, 0.7968], ["O", 0.5839, 0.6678, 0.9789], ["O", 0.7023, 0.0446, 0.7655], ["Zr", 0.547, 0.9912, 0.7932], ["O", 0.3432, 0.43, 0.6556], ["O", 0.138, 0.3121, 0.7827], ["O", 0.902, 0.8279, 0.9685], ["Si", 0.1333, 0.5654, 0.5056], ["O", 0.9427, 0.7836, 0.6376], ["O", 0.7268, 0.7767, 0.9157], ["Zr", 0.643, 0.0884, 0.5278], ["O", 0.5962, 0.8476, 0.7533], ["O", 0.6333, 0.6034, 0.4754], ["Zr", 0.1028, 0.722, 0.6574], ["O", 0.1502, 0.8644, 0.685], ["O", 0.1811, 0.6171, 0.4641], ["O", 0.9534, 0.5066, 0.7724], ["O", 0.176, 0.4437, 0.7105], ["O", 0.0792, 0.5893, 0.6135], ["Si", 0.8233, 0.8676, 0.9308], ["O", 0.9931, 0.2505, 0.8723], ["O", 0.4845, 0.0625, 0.7417], ["O", 0.8228, 0.5731, 0.8605], ["O", 0.368, 0.3408, 0.7757], ["O", 0.2551, 0.8228, 0.5244], ["O", 0.8022, 0.5597, 0.7281], ["O", 0.7404, 0.5548, 0.9357], ["O", 0.0154, 0.6321, 0.6999], ["O", 0.5943, 0.9256, 0.5444], ["Zr", 0.3503, 0.4152, 0.904], ["O", 0.1176, 0.0655, 0.7228], ["Si", 0.847, 0.5211, 0.906], ["O", 0.5963, 0.3455, 0.616], ["Zr", 0.2541, 0.5154, 0.6056], ["Si", 0.6961, 0.5729, 0.6961], ["O", 0.9708, 0.5614, 0.9211], ["O", 0.4302, 0.5985, 0.8087], ["O", 0.7711, 0.1901, 0.8732], ["Si", 0.8385, 0.8818, 0.5145], ["O", 0.6021, 0.1292, 0.8307], ["O", 0.0634, 0.6938, 0.86], ["Zr", 0.7461, 0.4186, 0.6101], ["Zr", 0.7794, 0.7643, 0.8528], ["Si", 0.3527, 0.4181, 0.5271], ["O", 0.92, 0.4486, 0.5782], ["O", 0.6325, 0.572, 0.7818], ["O", 0.8422, 0.8474, 0.723], ["Si", 0.2494, 0.3737, 0.7994], ["O", 0.3975, 0.0837, 0.8153], ["O", 0.0591, 0.0574, 0.9105], ["O", 0.7862, 0.2962, 0.663], ["O", 0.6256, 0.6735, 0.8555], ["O", 0.5245, 0.0036, 0.8997], ["Zr", 0.5857, 0.9258, 0.61], ["Si", 0.2635, 0.1862, 0.9545], ["O", 0.3043, 0.3426, 0.8463], ["O", 0.3797, 0.5358, 0.7279], ["Si", 0.0939, 0.1026, 0.5234]]}, "definitions": "The barrier for holes is the channel's valence edge less the insulator's, and that for electrons is the insulator's conduction edge less the channel's. By our own rule, the glass's valence edge passes over one filled level for every 20 anions, which in oxides usually puts it 0.2 to 0.7 eV under the highest, and with nitrogen can put it further. Its conduction edge passes over up to as many empty levels that are spread over fewer than ten atoms.", "run_times": ["r²SCAN and HSE06 on the channel's crystal in our DFT code (8 atoms): 279 s on 16 vCPUs (AMD EPYC).", "melt, quench and vibrations of the glass with PET-MAD, 6 runs (105 atoms): 1,181 to 1,304 s each on 4 vCPUs (Intel Xeon).", "r²SCAN relaxation of the glass in our DFT code, 6 runs (105 atoms): 92 to 478 s each on 16 vCPUs (AMD EPYC, Intel Xeon).", "levels of the glass in our DFT code, once with HSE06 and twice with dielectric-dependent PBE0, 6 runs (105 atoms): 206 to 408 s each on 16 vCPUs (AMD EPYC, Intel Xeon).", "melt and quench of the insulator on the channel with PET-MAD, 10 runs (250 atoms): 950 to 1,869 s each on 16 vCPUs (AMD EPYC, Intel Xeon).", "r²SCAN relaxation of the stack in our DFT code, 10 runs (250 atoms): 314 to 780 s each on 16 vCPUs (AMD EPYC, Intel Xeon)."]}